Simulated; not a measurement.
{"kind": "a ferroelectric domain wall's energy and its barrier to moving", "material": "CuBr", "phase": "wurtzite (P6₃mc), whose non-polar parent has flat hexagonal layers. That phase is assumed, and needn't be the stable one, nor switch in practice", "condition": "a bulk crystal strained across its polar axis, by +3% in both directions, with c relaxed, as in a film", "wall": "180° wall on (31-40), an IDB* with a kink every 3½ cells, whose step moves those kinks", "method": "Plane-wave PAW DFT at 0 K, with no applied field and no zero-point energy, in our DFT code, whose builds are named with the runs below. The main method is r²SCAN+rVV10, on whose forces the structures were relaxed. The periodic cell has 140 sites and two walls, and is 34 Å long. Its first two vectors are the single domain's, and its third was free, under that domain's own stress, so that the energies are enthalpies. The two domains were joined at a plane and relaxed, from 3 starts. The learned potential PET-MAD then relaxed 15 shaken or shifted copies of one wall, and DFT tried 1 of the other forms that it found. The step is a climbing elastic band of 9 images, on which one wall moves by 0.98 Å to its next like place, everywhere at once. PET-MAD relaxed 4 starting paths, and DFT 1 of them, with steps that the potential proposed. All that was done again in r²SCAN and PBEsol, each from its own relaxed crystal. The values in LDA and HSE06 are single points on the main method's structures, stretched to each one's own lattice, which tend to agree better than separate relaxations would. Our DFT code's energies are on a 3×2×1 k-mesh through Γ, where the relaxations had it shifted, at a cutoff of 450 eV (360 in HSE06). Its search for lower electronic states was on for each of those points, which were closed shells, without spin. A real wall moves far more easily, by small nuclei and with the help of heat.", "numerical_checks": "In a few early wurtzites and PbTiO₃, VASP's wall energies and barriers on the same structures lay within 3% of these. In 19 walls a search three times as wide changed no energy by over 0.1%, and lowered no barrier by over 3.4 mJ/m² (7%). In short cells of 17 wurtzites and PbTiO₃ the RPA's wall energies lay 3 to 14% over r²SCAN's, and its barriers within 9%. In AgI, CuI and CuBr its energies were 25 to 290% higher, and its barriers up to 41%. In nine fluorites its energies lay within 3%, but for the Pbca wall's, which were about 10 mJ/m² (35 to 71%) lower, and its barriers were up to 54% higher. In longer cells GaN's values moved by under 1%, and the energy and barrier of PbTiO₃'s 90° wall by 1.5 and 11%.", "series": ["The 180° wall on (31-40), an IDB* with a kink every 3½ cells, whose step moves those kinks, in bulk CuBr that is strained across its polar axis, changing the biaxial strain"], "lab_check": "No measured barrier or binding energy was found, nor any directly measured wall energy, so those are unchecked. The main method met five of six marks on walls' structure and gap, which were set beforehand. At GaN's (10-10) wall one domain's Ga layers lie 7.5 pm along c from the other's N layers, against a measured 8 ± 1 (7% less), and the wall expands by 4.7 pm, against 0 ± 4, which is the miss (1.7% of the planes' spacing; Labat et al., doi:10.1021/acsnano.5b03857). That plane is lower than (11-20), as is seen. The gap there is unchanged within 0.4%, where luminescence suggests a fall of 0.55% (arXiv:1607.04036). That met its mark only barely, so small changes of a gap shouldn't be trusted. In GaN with 31% Sc, the steps between facing columns are 2% larger for the metals, and 15% smaller for N, than those imaged in a film that its authors modelled at that share (arXiv:2312.08645).", "wall_energy_mJ_per_m2": {"r²SCAN+rVV10": 18.4, "r²SCAN": 21.7, "PBEsol": 16.3, "LDA": 26.4, "HSE06": 72.7}, "barrier_to_one_step_mJ_per_m2": {"r²SCAN+rVV10": 20.4, "r²SCAN": 18.9, "PBEsol": 23.1, "LDA": 28.4, "HSE06": 11.2}, "frame": "The wall lies in the xy plane, with the domain A above it and B below, and a step moves it upwards, so that B grows. From the non-polar parent, A's cations are shifted against its anions towards +x, and B's towards −x, and at a 90° wall both towards +z as well. A row is a line of atoms along x.", "in_r²SCAN+rVV10": {"single_domain": {"lattice_Å": {"a": 4.07, "c": 6.362}, "tensile_stress_GPa": {"a": 2.1, "c": 0.0}, "change_of_polarisation_as_the_wall_passes_by_Berry_phases_µC_per_cm2": 53.6}, "expansion_across_the_wall_pm": -4, "offset_of_A's_cation_lattice_from_B's_along_x_and_y_pm": [168, -2], "rows_across_the_wall": {"columns": "element, height above the wall (Å), shift along x (Å) from the middle of its three anions in the basal plane and the two along c", "rows": ["Cu -8.0 -0.724", "Cu -7.7 -0.727", "Cu -7.0 -0.726", "Cu -6.7 -0.729", "Cu -6.0 -0.726", "Cu -5.7 -0.730", "Cu -5.1 -0.724", "Cu -4.7 -0.730", "Cu -4.1 -0.723", "Cu -3.7 -0.725", "Cu -3.1 -0.715", "Cu -2.8 -0.720", "Cu -2.1 -0.793", "Cu -1.8 -0.719", "Cu -1.1 -0.799", "Cu -0.8 -0.784", "Cu -0.2 -0.790", "Cu 0.2 0.790", "Cu 0.8 0.784", "Cu 1.1 0.798", "Cu 1.8 0.719", "Cu 2.1 0.793", "Cu 2.8 0.720", "Cu 3.1 0.715", "Cu 3.7 0.725", "Cu 4.1 0.723", "Cu 4.7 0.731", "Cu 5.1 0.723", "Cu 5.7 0.730", "Cu 6.0 0.726", "Cu 6.7 0.729", "Cu 7.0 0.726", "Cu 7.7 0.727", "Cu 8.0 0.725", "Cu 8.6 0.725"]}, "bonds_and_charges": {"about": "An ion's neighbours are the counter-ions within 1.27 times the mean of its three shortest bonds.", "in_a_domain": {"Cu": {"ions_by_number_of_neighbours": {"4": 2}, "shortest_mean_longest_bond_Å": [2.455, 2.458, 2.46], "least_and_most_Bader_charge": [0.53, 0.53]}, "Br": {"least_and_most_Bader_charge": [-0.53, -0.53]}}, "within_2.9_Å_of_the_wall": {"Cu": {"ions_by_number_of_neighbours": {"4": 12}, "shortest_mean_longest_bond_Å": [2.446, 2.47, 2.501], "least_and_most_Bader_charge": [0.52, 0.54]}, "Br": {"least_and_most_Bader_charge": [-0.54, -0.52]}}, "the_same_at_the_top_of_the_step": {"Cu": {"ions_by_number_of_neighbours": {"3": 1, "4": 11}, "shortest_mean_longest_bond_Å": [2.386, 2.466, 2.544], "least_and_most_Bader_charge": [0.51, 0.54]}, "Br": {"least_and_most_Bader_charge": [-0.55, -0.52]}}}, "step": {"wall's_area_in_the_cell_Å2": 93.3, "images'_energies_meV": [0, 17, 81, 120, 58, 50, 119, 97, 40, 5, 0], "share_of_the_step's_dipole_by_formal_charges": [0.0, 0.02, 0.09, 0.21, 0.4, 0.59, 0.81, 0.89, 0.96, 0.99, 1.0], "furthest_move": "Cu, by 1.70 Å", "order": "The cell's 2 moving rows go one after another."}}, "in_r²SCAN": {"lattice_Å": {"a": 4.102, "c": 6.404}, "tensile_stress_GPa": {"a": 2.1, "c": 0.0}, "change_of_polarisation_as_the_wall_passes_by_Berry_phases_µC_per_cm2": 52.9}, "in_PBEsol": {"lattice_Å": {"a": 4.054, "c": 6.316}, "tensile_stress_GPa": {"a": 2.3, "c": 0.0}, "change_of_polarisation_as_the_wall_passes_by_Berry_phases_µC_per_cm2": 54.2}, "band_edges": {"about": "On the k-mesh, with the potentials lined up in the middles of the domains.", "r²SCAN+rVV10": {"gap_of_a_single_domain_eV": 0.869, "gap_of_the_cell_with_walls_eV": 0.881, "shifts_of_its_valence_and_conduction_edges_eV": [-0.04, -0.03]}, "HSE06": {"gap_of_a_single_domain_eV": 2.169, "gap_of_the_cell_with_walls_eV": 2.158, "shifts_of_its_valence_and_conduction_edges_eV": [-0.04, -0.05]}}, "structure_in_r²SCAN+rVV10": {"about": "The atoms within 5.5 Å of the plane where the domains were joined, in Å.", "cell": [[6.362, 0.0, 0.0], [0.0, 14.673, 0.0], [0.001, 8.431, 34.122]], "atoms": ["Cu 2.406 -1.243 -4.990", "Br -0.049 -1.252 -5.056", "Cu -0.778 7.211 -4.714", "Br 3.130 7.228 -4.698", "Cu 2.408 9.482 -4.013", "Br -0.047 9.469 -4.068", "Cu -0.776 3.317 -3.773", "Br 3.133 3.252 -3.711", "Cu 2.417 5.506 -3.091", "Br -0.041 5.534 -3.073", "Cu -0.779 -0.694 -2.784", "Br 3.128 -0.678 -2.714", "Cu 2.378 1.583 -2.011", "Br -0.071 1.571 -2.175", "Cu -0.776 9.999 -1.785", "Br 3.131 10.059 -1.739", "Cu 2.372 12.323 -1.029", "Br -0.072 12.272 -1.174", "Cu -0.792 5.970 -0.739", "Br 3.118 6.155 -0.821", "Cu 2.382 8.413 -0.037", "Br -0.064 8.291 -0.185", "Cu 0.925 2.066 0.035", "Br 3.371 2.188 0.184", "Cu 4.100 4.510 0.735", "Br 0.190 4.325 0.818", "Cu 0.934 12.829 1.031", "Br 3.378 12.881 1.175", "Cu 4.083 0.482 1.786", "Br 0.176 0.421 1.737", "Cu 0.930 8.898 2.010", "Br 3.378 8.910 2.171", "Cu 4.087 11.174 2.784", "Br 0.179 11.157 2.716", "Cu 0.890 4.975 3.087", "Br 3.348 4.946 3.069", "Cu 4.084 7.163 3.769", "Br 0.174 7.228 3.708", "Cu 0.899 0.998 4.011", "Br 3.354 1.009 4.069", "Cu 4.086 3.269 4.709", "Br 0.177 3.253 4.694", "Cu 0.900 11.720 4.995", "Br 3.355 11.732 5.055"]}, "run_times": ["r²SCAN+rVV10 relaxation of the unit cell in our DFT code, with starts or steps proposed by the learned potential PET-MAD, and its Berry phases, 2 runs (4 atoms): 40 to 62 s each on 8 vCPUs (AMD EPYC, Intel Xeon).", "r²SCAN+rVV10 relaxations and elastic bands of a clean wall in our DFT code, with starts or steps proposed by the learned potential PET-MAD (140 atoms): 4,767 s on 16 vCPUs (AMD EPYC 9755).", "r²SCAN+rVV10 single points in our DFT code, with a search for lower electronic states (140 atoms): 2,095 s on 16 vCPUs (Intel Xeon).", "LDA relaxation of the unit cell in our DFT code, with starts or steps proposed by the learned potential PET-MAD, and its Berry phases, 2 runs (4 atoms): 61 to 103 s each on 8 vCPUs (AMD EPYC, Intel Xeon).", "LDA single points in our DFT code, with a search for lower electronic states (140 atoms): 336 s on 16 vCPUs (AMD EPYC 9755).", "HSE06 relaxation of the unit cell in our DFT code, with starts or steps proposed by the learned potential PET-MAD, 2 runs (4 atoms): 50 to 84 s each on 8 vCPUs (AMD EPYC, Intel Xeon).", "HSE06 single points in our DFT code, with a search for lower electronic states (140 atoms): 83 s on one H100.", "r²SCAN relaxation of the unit cell in our DFT code, with starts or steps proposed by the learned potential PET-MAD, and its Berry phases, 2 runs (4 atoms): 36 to 80 s each on 8 vCPUs (AMD EPYC, Intel Xeon).", "r²SCAN relaxations and elastic bands of a clean wall in our DFT code, with starts or steps proposed by the learned potential PET-MAD (140 atoms): 4,597 s on 16 vCPUs (Intel Xeon Platinum 8488C).", "r²SCAN single points in our DFT code, with a search for lower electronic states (140 atoms): 925 s on 16 vCPUs (Intel Xeon).", "PBEsol relaxation of the unit cell in our DFT code, with starts or steps proposed by the learned potential PET-MAD, and its Berry phases, 2 runs (4 atoms): 38 to 64 s each on 8 vCPUs (AMD EPYC, Intel Xeon).", "PBEsol relaxations and elastic bands of a clean wall in our DFT code, with starts or steps proposed by the learned potential PET-MAD (140 atoms): 3,874 s on 16 vCPUs (AMD EPYC 9R45).", "PBEsol single points in our DFT code, with a search for lower electronic states (140 atoms): 250 s on 16 vCPUs (Intel Xeon)."]}